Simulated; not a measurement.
{"material": "Sc on In₂AsP(110)", "family": "semiconductors under one contact", "design": {"semiconductor": "In2AsP", "face": "(110)", "contact": "Sc"}, "name": "Sc on In₂AsP(110)", "semiconductor": "In2AsP", "semiconductor_face": "(110)", "contact": "Sc", "contact_structure": "hcp", "contact_space_group": "P6_3/mmc", "spin": "none, so any magnetic order is left out", "terminating_element": null, "segregated_element": null, "method": "Periodic cells of alternating semiconductor and contact, each with two interfaces and its own orientation of the contact, which takes the strain. The learned potential PET-MAD chose each cell's endings and arrangement. Our DFT code then relaxed all but the semiconductor's middle in r²SCAN (PAW, 480 eV). A barrier joins r²SCAN's Fermi level to the bulk's HSE06 band edges through the electrostatic potential in that middle, with spin–orbit coupling in the valence edge. It and the interface energy are means of the cell's two interfaces. The interface energy is against the bulk semiconductor and the strained contact, whose strain energy is the learned potential's, at the chemical potentials given, which are in the middle of any range that is left free, and against the pure element for any added atoms. That with no reservoir has each cell at the potentials that favour it least, of those that the two crystals allow with the difference between the two mixed elements held as given. A relaxation has settled once its forces are under 0.12 eV/Å and the next step promises under 0.03 eV, or once they are under 0.35 eV/Å and two steps have gained under 0.03 eV.", "check_against_measurements": {"summary": "The calculated electron barriers were compared with 84 published values, for cleanly laid metals and a few silicides on 16 semiconductors, and their difference between two semiconductors under one contact was 0.42 eV off (root mean square), or 0.38 eV without two partly finished cases. Diamond, SiC, GaN and ZnO were then set aside, as their barriers had been 0.6 to 1.2 eV off in separate checks of changing the contact, and on the other eleven it was 0.30 eV off, against 0.58 eV for predicting none, with barriers that were 0.16 eV too low on average, and nearly 0.4 eV on ZnS, ZnTe and CdTe. The difference between two contacts on one III–V crystal was worse than predicting none, and so was that between two nitrides or other such compounds on Si or Ge. On Ge, counting a later comparison, six of the seven contacts that were calculated under 0.35 eV measure 0.49 to 0.60. The ordered alloys, InAs, GaSb, AlSb, AlP, BP, BAs, BeTe, CdSe, the polar faces of CdS, compound contacts on any of these but Si and Ge, hole barriers, interface energies and the effect of changing the face are unchecked.", "properties": {"electron barrier": {"bar": "missed, with an error in a change of 0.42 eV, against a bar of 0.40 and 1.50 for predicting no change, once two partly finished cases are counted", "least_change_taken_as_resolved": "0.45 eV"}}, "failed": {"a barrier's change between two contacts on one III–V crystal": "an error in a change of 0.22 eV, against a bar of 0.40 and 0.17 for predicting no change", "a barrier's change between two nitrides or other such compounds on Si or Ge": "an error in a change of 0.36 eV, against a bar of 0.40 and 0.26 for predicting no change"}}, "notes": ["arsenic's chemical potential is against its layers as r²SCAN relaxed them, which lie much further apart than in grey arsenic", "every interface is clean and at 0 K; the search lets the outer 3 to 4 Å of each crystal mix, which for a reactive metal can take up most or all of the contact, as that may be only 11 Å thick", "the search is short and can miss the lowest arrangement, and the barriers have no image lowering or band bending", "the k-mesh is shifted to leave out the zone's centre, so states at a band's very edge aren't sampled; a negative barrier means that the Fermi level lies in the band, and its size is rough", "VASP supplied the band edges' small steps from the k-mesh to the true extrema, and the spin–orbit shift", "the two mixed elements' chemical potentials differ as the energies of formation of InAs and InP do, or as nearly as the contact allows", "In₂AsP is an ordered crystal, which stands for the alloy with equal parts"], "caution": "Some of these results are doubtful; see the notes after them.", "electron_barrier_eV": -0.08, "hole_barrier_eV": 0.83, "hse06_band_gap_eV": 0.75, "interface_energy_J_per_m2": -3.84, "interface_energy_with_no_reservoir_J_per_m2": -3.56, "values_are": "means over the cells", "cells_without_a_result": 0, "barrier_standard_error_eV": 0.12, "barrier_standard_error_is": "from these cells' scatter", "chemical_potentials_against_the_elements_eV": {"In": -0.37, "As": -0.39, "P": -0.37, "Sc": 0.0}, "cells": [{"contact_face": "(10-10)", "contact_strains_percent": [4.2, -5.5], "area_angstrom2": 51.0, "formula": "As15In25P15Sc28", "electron_barrier_eV": -0.25, "hole_barrier_eV": 1.0, "interface_energy_J_per_m2": -4.05, "depth_of_the_deepest_atom_whose_bonding_differs_from_the_bulks_angstrom": 4.3, "k_mesh": [4, 4, 1], "largest_force_eV_per_angstrom": 0.111, "relaxation_settled": true, "thickest_mixed_layer_angstrom": 6.7, "contact_atoms": 28, "contact_atoms_over_3.6_angstrom_from_the_semiconductors": 1, "structure_from_the_learned_potential": {"lattice_angstrom": [[0.0, 6.001, 0.0], [-8.496, 0.0, 0.0], [-3.848, -3.099, 39.89]], "species": ["P", "Sc", "As", "Sc", "In", "Sc", "P", "Sc", "As", "Sc", "Sc", "As", "Sc", "In", "P", "In", "Sc", "In", "As", "In", "In", "As", "P", "In", "P", "In", "As", "As", "In", "In", "In", "P", "In", "P", "As", "As", "In", "In", "In", "P", "In", "P", "As", "As", "In", "In", "In", "P", "In", "P", "In", "In", "As", "As", "In", "In", "In", "Sc", "Sc", "P", "Sc", "P", "P", "Sc", "P", "Sc", "Sc", "Sc", "Sc", "As", "As", "Sc", "Sc", "Sc", "Sc", "Sc", "Sc", "Sc", "Sc", "Sc", "Sc", "Sc", "Sc"], "cartesian_positions_angstrom": [[-3.459, 3.35, -18.658], [-5.486, 1.871, -17.786], [-8.249, 2.452, -17.597], [-8.235, 5.593, -17.439], [-2.804, 5.706, -17.29], [-2.369, 2.705, -16.379], [-4.838, 2.497, -15.422], [-4.972, 5.398, -15.22], [-7.56, 5.497, -14.847], [-7.383, 2.521, -14.902], [-1.678, 5.534, -14.377], [-1.397, 2.584, -13.928], [-3.965, 2.355, -13.075], [-3.916, 5.313, -12.273], [-6.354, 2.883, -12.273], [-6.764, 0.306, -12.224], [-0.13, 3.93, -11.914], [-1.321, 0.772, -11.566], [-4.113, 4.463, -9.689], [-6.383, 3.164, -9.559], [-2.093, 2.734, -9.523], [-0.148, 4.577, -9.42], [-6.336, 1.527, -7.535], [-4.245, 5.992, -7.486], [-2.147, 1.452, -7.356], [-8.471, 0.135, -7.334], [-4.248, 4.501, -5.309], [-8.496, 4.501, -5.309], [-6.372, 2.953, -5.309], [-2.124, 2.953, -5.309], [-4.248, 0.047, -3.186], [-6.372, 1.5, -3.186], [-8.496, 0.047, -3.186], [-2.124, 1.5, -3.186], [-4.248, 4.501, -1.062], [-8.496, 4.501, -1.062], [-6.372, 2.953, -1.062], [-2.124, 2.953, -1.062], [-4.248, 0.047, 1.062], [-6.372, 1.5, 1.062], [-8.496, 0.047, 1.062], [-2.124, 1.5, 1.062], [-4.248, 4.501, 3.186], [-8.496, 4.501, 3.186], [-6.372, 2.953, 3.186], [-2.124, 2.953, 3.186], [-4.248, 0.047, 5.309], [-6.372, 1.5, 5.309], [-8.496, 0.047, 5.309], [-2.124, 1.5, 5.309], [-2.112, 3.002, 7.332], [-6.287, 3.047, 7.374], [-0.007, 4.6, 7.54], [-4.186, 4.656, 7.649], [-1.216, 0.656, 9.069], [-6.531, 1.262, 9.677], [-3.461, 2.374, 10.038], [-0.267, 3.638, 10.148], [-3.978, 5.368, 10.403], [-6.721, 5.027, 11.076], [-0.989, 0.501, 11.941], [-7.459, 2.195, 11.992], [-2.051, 3.98, 12.189], [-5.14, 3.276, 12.413], [-3.792, 1.01, 12.498], [-6.224, 0.357, 13.234], [-8.278, 3.797, 13.829], [-3.139, 5.236, 14.232], [-2.405, 2.249, 14.281], [-0.481, 0.365, 14.606], [-5.68, 4.315, 15.005], [-4.302, 2.516, 16.591], [-1.394, 4.473, 16.566], [-7.053, 0.307, 16.452], [-7.066, 3.345, 17.408], [-4.241, 5.503, 17.407], [-1.402, 1.476, 17.263], [-5.674, 1.457, 19.427], [-2.795, 3.502, 19.334], [0.031, 5.378, 19.088], [-0.111, 2.351, 20.202], [-5.613, 4.442, 20.339], [-2.76, 0.513, 19.99]]}, "structure_relaxed_in_r2scan": {"lattice_angstrom": [[0.0, 6.001, 0.0], [-8.496, 0.0, 0.0], [-3.799, -3.082, 39.864]], "species": ["P", "Sc", "As", "Sc", "In", "Sc", "P", "Sc", "As", "Sc", "Sc", "As", "Sc", "In", "P", "In", "Sc", "In", "As", "In", "In", "As", "P", "In", "P", "In", "As", "As", "In", "In", "In", "P", "In", "P", "As", "As", "In", "In", "In", "P", "In", "P", "As", "As", "In", "In", "In", "P", "In", "P", "In", "In", "As", "As", "In", "In", "In", "Sc", "Sc", "P", "Sc", "P", "P", "Sc", "P", "Sc", "Sc", "Sc", "Sc", "As", "As", "Sc", "Sc", "Sc", "Sc", "Sc", "Sc", "Sc", "Sc", "Sc", "Sc", "Sc", "Sc"], "cartesian_positions_angstrom": [[-3.446, 3.317, -18.661], [-5.525, 1.977, -17.782], [-8.284, 2.465, -17.541], [-8.171, 5.604, -17.407], [-2.737, 5.635, -17.263], [-2.406, 2.583, -16.376], [-4.881, 2.49, -15.403], [-4.967, 5.494, -15.25], [-7.567, 5.468, -14.802], [-7.409, 2.5, -14.855], [-1.699, 5.482, -14.35], [-1.428, 2.574, -13.921], [-3.966, 2.36, -13.068], [-3.871, 5.304, -12.302], [-6.368, 2.874, -12.262], [-6.734, 0.251, -12.174], [-0.121, 3.948, -11.947], [-1.325, 0.775, -11.554], [-4.101, 4.482, -9.699], [-6.39, 3.19, -9.585], [-2.077, 2.732, -9.533], [-0.174, 4.586, -9.427], [-6.332, 1.546, -7.534], [-4.242, 5.988, -7.506], [-2.146, 1.453, -7.346], [-8.465, 0.136, -7.349], [-4.248, 4.501, -5.309], [-8.496, 4.501, -5.309], [-6.372, 2.953, -5.309], [-2.124, 2.953, -5.309], [-4.248, 0.047, -3.186], [-6.372, 1.5, -3.186], [-8.496, 0.047, -3.186], [-2.124, 1.5, -3.186], [-4.248, 4.501, -1.062], [-8.496, 4.501, -1.062], [-6.372, 2.953, -1.062], [-2.124, 2.953, -1.062], [-4.248, 0.047, 1.062], [-6.372, 1.5, 1.062], [-8.496, 0.047, 1.062], [-2.124, 1.5, 1.062], [-4.248, 4.501, 3.186], [-8.496, 4.501, 3.186], [-6.372, 2.953, 3.186], [-2.124, 2.953, 3.186], [-4.248, 0.047, 5.309], [-6.372, 1.5, 5.309], [-8.496, 0.047, 5.309], [-2.124, 1.5, 5.309], [-2.065, 2.98, 7.367], [-6.275, 3.09, 7.358], [0.007, 4.636, 7.541], [-4.141, 4.655, 7.652], [-1.133, 0.696, 9.081], [-6.483, 1.284, 9.628], [-3.511, 2.388, 10.025], [-0.212, 3.65, 10.221], [-3.947, 5.373, 10.48], [-6.617, 5.035, 10.963], [-1.073, 0.553, 11.962], [-7.514, 2.156, 12.004], [-2.034, 3.953, 12.197], [-5.237, 3.256, 12.392], [-3.815, 1.032, 12.524], [-6.262, 0.31, 13.207], [-8.313, 3.675, 13.954], [-3.159, 5.256, 14.223], [-2.497, 2.251, 14.342], [-0.49, 0.359, 14.594], [-5.697, 4.245, 14.964], [-4.336, 2.476, 16.621], [-1.434, 4.521, 16.593], [-7.036, 0.292, 16.434], [-7.079, 3.338, 17.442], [-4.279, 5.478, 17.41], [-1.376, 1.531, 17.238], [-5.667, 1.439, 19.419], [-2.776, 3.478, 19.343], [0.005, 5.453, 19.064], [-0.086, 2.397, 20.281], [-5.596, 4.392, 20.313], [-2.796, 0.465, 19.94]]}}, {"contact_face": "(10-11)", "contact_strains_percent": [3.8, -6.7], "area_angstrom2": 76.5, "formula": "As23In38P22Sc40", "electron_barrier_eV": 0.14, "hole_barrier_eV": 0.61, "interface_energy_J_per_m2": -3.76, "rough_electron_barriers_at_the_semiconductors_upper_and_lower_faces_from_the_field_in_its_middle_eV": [0.22, 0.06], "k_mesh": [4, 4, 1], "largest_force_eV_per_angstrom": 0.069, "relaxation_settled": true, "thickest_mixed_layer_angstrom": 5.2, "contact_atoms": 40, "contact_atoms_over_3.6_angstrom_from_the_semiconductors": 5, "structure_from_the_learned_potential": {"lattice_angstrom": [[4.248, 6.001, 0.0], [-8.496, 6.001, 0.0], [2.478, -3.315, 40.464]], "species": ["As", "Sc", "Sc", "Sc", "Sc", "Sc", "Sc", "Sc", "As", "P", "As", "Sc", "In", "Sc", "In", "Sc", "As", "Sc", "Sc", "In", "In", "In", "P", "P", "As", "In", "As", "As", "In", "In", "In", "In", "P", "P", "In", "P", "As", "As", "As", "In", "In", "In", "In", "P", "In", "P", "In", "P", "As", "As", "As", "In", "In", "In", "In", "P", "In", "P", "In", "P", "As", "As", "As", "In", "In", "In", "In", "P", "In", "P", "In", "P", "As", "In", "In", "As", "In", "As", "P", "In", "In", "In", "In", "In", "P", "In", "Sc", "Sc", "Sc", "Sc", "Sc", "Sc", "P", "As", "As", "P", "As", "Sc", "Sc", "Sc", "Sc", "Sc", "Sc", "As", "P", "P", "P", "Sc", "Sc", "Sc", "Sc", "Sc", "Sc", "Sc", "Sc", "Sc", "Sc", "Sc", "Sc", "Sc", "Sc", "Sc", "Sc"], "cartesian_positions_angstrom": [[1.451, 5.608, -17.347], [-5.881, 9.215, -16.569], [-0.366, 3.144, -16.704], [-3.451, 2.45, -17.044], [-2.68, 8.788, -16.762], [-1.535, 5.814, -17.137], [-4.84, 5.893, -16.533], [-4.301, 11.975, -16.458], [-0.774, 7.492, -15.237], [-2.836, 4.329, -15.425], [-4.503, 7.961, -14.75], [1.175, 5.749, -14.615], [-6.554, 4.664, -14.379], [-7.192, 7.681, -13.947], [-0.936, 3.722, -13.616], [-2.611, 6.388, -13.808], [3.68, 5.572, -13.703], [0.019, 9.103, -13.358], [-4.234, 9.222, -12.213], [-1.843, 1.419, -12.073], [-0.164, 5.934, -11.777], [-4.798, 5.727, -11.809], [-1.946, 7.895, -11.759], [-6.3, 7.808, -11.588], [-4.209, 10.641, -9.809], [-2.061, 2.855, -9.612], [-4.242, 4.437, -9.536], [-0.027, 4.567, -9.532], [2.17, 3.105, -9.388], [-2.18, 8.992, -9.39], [0.005, 0.008, -7.501], [-4.261, 6.034, -7.437], [2.148, 7.498, -7.426], [-6.377, 7.489, -7.418], [0.012, 6.083, -7.406], [-2.142, 7.461, -7.379], [-4.248, 4.501, -5.309], [-4.248, 10.502, -5.309], [0.0, 4.501, -5.309], [-2.124, 8.954, -5.309], [-6.372, 8.954, -5.309], [-2.124, 2.953, -5.309], [-4.248, 6.048, -3.186], [-2.124, 7.501, -3.186], [0.0, 0.047, -3.186], [-6.372, 7.501, -3.186], [0.0, 6.048, -3.186], [-2.124, 1.5, -3.186], [-4.248, 4.501, -1.062], [-4.248, 10.502, -1.062], [0.0, 4.501, -1.062], [-2.124, 8.954, -1.062], [-6.372, 8.954, -1.062], [-2.124, 2.953, -1.062], [-4.248, 6.048, 1.062], [-2.124, 7.501, 1.062], [0.0, 0.047, 1.062], [-6.372, 7.501, 1.062], [0.0, 6.048, 1.062], [-2.124, 1.5, 1.062], [-4.248, 4.501, 3.186], [-4.248, 10.502, 3.186], [0.0, 4.501, 3.186], [-2.124, 8.954, 3.186], [-6.372, 8.954, 3.186], [-2.124, 2.953, 3.186], [-4.248, 6.048, 5.309], [-2.124, 7.501, 5.309], [0.0, 0.047, 5.309], [-6.372, 7.501, 5.309], [0.0, 6.048, 5.309], [-2.124, 1.5, 5.309], [-4.246, 4.36, 7.346], [-6.357, 9.014, 7.363], [-2.076, 2.849, 7.44], [-4.24, 10.581, 7.457], [-2.204, 8.871, 7.477], [-0.012, 4.528, 7.498], [-6.153, 7.422, 9.5], [-4.168, 5.218, 9.784], [-3.928, 11.618, 9.924], [-1.572, 2.018, 10.076], [-0.224, 4.881, 10.133], [-2.919, 8.252, 10.177], [0.216, 7.421, 10.824], [2.389, 3.626, 11.009], [-5.411, 6.858, 11.888], [-3.732, 3.462, 12.36], [2.033, 6.267, 12.511], [-1.534, 6.535, 12.463], [-3.694, 10.038, 12.623], [-0.053, 3.046, 12.727], [-7.703, 6.524, 13.194], [-3.744, 5.794, 13.698], [-1.648, 8.826, 13.771], [0.144, 5.282, 14.114], [-2.103, 2.336, 14.26], [-3.666, 7.916, 15.28], [-5.867, 5.137, 15.065], [-2.066, 4.692, 15.532], [-0.055, 7.567, 15.566], [1.801, 4.065, 15.77], [-0.137, 1.014, 15.618], [-4.044, 10.42, 16.341], [-6.119, 7.517, 16.428], [-4.3, 3.931, 16.919], [-2.124, 6.876, 17.089], [-2.26, 2.478, 18.02], [-1.102, 8.52, 18.85], [0.839, 2.472, 18.419], [-4.43, 8.476, 18.29], [3.0, 5.563, 18.414], [-0.153, 5.501, 18.366], [-6.493, 5.496, 18.173], [-3.314, 5.367, 18.858], [1.146, 7.074, 20.928], [-2.006, 6.882, 21.357], [0.038, 0.808, 20.865], [-5.351, 6.894, 20.91], [1.9, 4.035, 20.777], [-1.258, 3.803, 20.955], [-3.258, 9.86, 21.046], [-4.399, 3.927, 21.646]]}, "structure_relaxed_in_r2scan": {"lattice_angstrom": [[4.248, 6.001, 0.0], [-8.496, 6.001, 0.0], [2.683, -3.486, 40.447]], "species": ["As", "Sc", "Sc", "Sc", "Sc", "Sc", "Sc", "Sc", "As", "P", "As", "Sc", "In", "Sc", "In", "Sc", "As", "Sc", "Sc", "In", "In", "In", "P", "P", "As", "In", "As", "As", "In", "In", "In", "In", "P", "P", "In", "P", "As", "As", "As", "In", "In", "In", "In", "P", "In", "P", "In", "P", "As", "As", "As", "In", "In", "In", "In", "P", "In", "P", "In", "P", "As", "As", "As", "In", "In", "In", "In", "P", "In", "P", "In", "P", "As", "In", "In", "As", "In", "As", "P", "In", "In", "In", "In", "In", "P", "In", "Sc", "Sc", "Sc", "Sc", "Sc", "Sc", "P", "As", "As", "P", "As", "Sc", "Sc", "Sc", "Sc", "Sc", "Sc", "As", "P", "P", "P", "Sc", "Sc", "Sc", "Sc", "Sc", "Sc", "Sc", "Sc", "Sc", "Sc", "Sc", "Sc", "Sc", "Sc", "Sc", "Sc"], "cartesian_positions_angstrom": [[1.489, 5.591, -17.34], [-5.85, 9.37, -16.163], [-0.4, 3.207, -16.743], [-3.436, 2.37, -17.0], [-2.751, 8.829, -16.873], [-1.431, 5.905, -17.129], [-4.879, 5.981, -16.593], [-4.286, 12.061, -16.548], [-0.856, 7.55, -15.223], [-2.848, 4.374, -15.533], [-4.498, 7.833, -14.656], [1.152, 5.896, -14.606], [-6.598, 4.623, -14.465], [-7.251, 7.56, -13.898], [-0.909, 3.718, -13.67], [-2.588, 6.307, -13.766], [3.646, 5.428, -13.803], [-0.017, 9.148, -13.393], [-4.212, 9.126, -12.202], [-1.794, 1.442, -12.117], [-0.108, 5.943, -11.786], [-4.793, 5.68, -11.808], [-1.9, 7.877, -11.765], [-6.311, 7.734, -11.56], [-4.222, 10.648, -9.847], [-2.051, 2.83, -9.623], [-4.221, 4.436, -9.518], [-0.013, 4.557, -9.544], [2.177, 3.083, -9.399], [-2.168, 9.003, -9.405], [0.008, -0.007, -7.512], [-4.258, 6.029, -7.44], [2.157, 7.491, -7.421], [-6.377, 7.485, -7.409], [0.014, 6.081, -7.416], [-2.144, 7.47, -7.385], [-4.248, 4.501, -5.309], [-4.248, 10.502, -5.309], [0.0, 4.501, -5.309], [-2.124, 8.954, -5.309], [-6.372, 8.954, -5.309], [-2.124, 2.953, -5.309], [-4.248, 6.048, -3.186], [-2.124, 7.501, -3.186], [0.0, 0.047, -3.186], [-6.372, 7.501, -3.186], [0.0, 6.048, -3.186], [-2.124, 1.5, -3.186], [-4.248, 4.501, -1.062], [-4.248, 10.502, -1.062], [0.0, 4.501, -1.062], [-2.124, 8.954, -1.062], [-6.372, 8.954, -1.062], [-2.124, 2.953, -1.062], [-4.248, 6.048, 1.062], [-2.124, 7.501, 1.062], [0.0, 0.047, 1.062], [-6.372, 7.501, 1.062], [0.0, 6.048, 1.062], [-2.124, 1.5, 1.062], [-4.248, 4.501, 3.186], [-4.248, 10.502, 3.186], [0.0, 4.501, 3.186], [-2.124, 8.954, 3.186], [-6.372, 8.954, 3.186], [-2.124, 2.953, 3.186], [-4.248, 6.048, 5.309], [-2.124, 7.501, 5.309], [0.0, 0.047, 5.309], [-6.372, 7.501, 5.309], [0.0, 6.048, 5.309], [-2.124, 1.5, 5.309], [-4.206, 4.408, 7.361], [-6.338, 8.99, 7.385], [-2.038, 2.881, 7.432], [-4.21, 10.558, 7.45], [-2.144, 8.87, 7.471], [0.03, 4.544, 7.51], [-6.258, 7.437, 9.54], [-4.231, 5.364, 9.763], [-3.96, 11.609, 9.914], [-1.633, 1.937, 10.028], [-0.206, 4.827, 10.156], [-2.577, 8.28, 10.177], [0.171, 7.383, 10.823], [2.468, 3.612, 11.081], [-5.512, 6.792, 11.916], [-3.799, 3.475, 12.342], [2.043, 6.255, 12.496], [-1.547, 6.485, 12.493], [-3.546, 10.009, 12.546], [-0.09, 3.037, 12.679], [-7.808, 6.492, 13.192], [-3.773, 5.781, 13.7], [-1.644, 8.765, 13.819], [0.151, 5.245, 14.121], [-2.128, 2.336, 14.202], [-3.662, 7.874, 15.302], [-5.869, 5.094, 15.081], [-2.099, 4.651, 15.53], [-0.03, 7.543, 15.578], [1.732, 4.067, 15.85], [-0.203, 1.033, 15.649], [-4.088, 10.411, 16.308], [-6.171, 7.512, 16.395], [-4.313, 3.904, 16.955], [-2.115, 6.836, 17.085], [-2.298, 2.479, 18.106], [-1.2, 8.514, 18.879], [0.816, 2.393, 18.549], [-4.483, 8.471, 18.264], [3.065, 5.596, 18.478], [-0.157, 5.475, 18.372], [-6.513, 5.498, 18.136], [-3.373, 5.404, 18.881], [0.916, 7.128, 20.91], [-2.193, 6.772, 21.465], [-0.248, 0.868, 21.149], [-5.518, 6.925, 20.831], [1.867, 4.168, 20.823], [-1.22, 3.805, 20.916], [-3.188, 9.932, 20.972], [-4.258, 4.004, 21.642]]}}, {"contact_face": "(10-11)", "contact_strains_percent": [3.8, -6.8], "area_angstrom2": 76.5, "formula": "As21In38P24Sc47", "electron_barrier_eV": -0.13, "hole_barrier_eV": 0.88, "interface_energy_J_per_m2": -3.7, "rough_electron_barriers_at_the_semiconductors_upper_and_lower_faces_from_the_field_in_its_middle_eV": [-0.18, -0.08], "k_mesh": [4, 4, 1], "largest_force_eV_per_angstrom": 0.101, "relaxation_settled": true, "thickest_mixed_layer_angstrom": 6.3, "contact_atoms": 47, "contact_atoms_over_3.6_angstrom_from_the_semiconductors": 16, "structure_from_the_learned_potential": {"lattice_angstrom": [[4.248, 6.001, 0.0], [-8.496, 6.001, 0.0], [4.151, -0.91, 42.448]], "species": ["Sc", "Sc", "Sc", "Sc", "Sc", "Sc", "Sc", "Sc", "P", "P", "P", "As", "As", "Sc", "Sc", "Sc", "Sc", "Sc", "Sc", "As", "In", "In", "P", "In", "In", "Sc", "In", "In", "As", "As", "As", "In", "P", "In", "In", "In", "P", "P", "As", "As", "As", "In", "In", "In", "In", "P", "In", "P", "In", "P", "As", "As", "As", "In", "In", "In", "In", "P", "In", "P", "In", "P", "As", "As", "As", "In", "In", "In", "In", "P", "In", "P", "In", "P", "In", "In", "As", "As", "In", "As", "P", "P", "In", "In", "P", "Sc", "Sc", "In", "In", "In", "As", "In", "In", "P", "Sc", "Sc", "Sc", "Sc", "Sc", "Sc", "As", "P", "P", "P", "P", "As", "Sc", "Sc", "Sc", "Sc", "Sc", "Sc", "Sc", "Sc", "Sc", "Sc", "Sc", "Sc", "Sc", "Sc", "Sc", "Sc", "Sc", "Sc", "Sc", "Sc", "Sc", "Sc", "Sc", "Sc"], "cartesian_positions_angstrom": [[-5.187, 9.031, -17.447], [-4.033, 6.122, -17.301], [2.296, 6.052, -17.261], [0.256, 2.182, -17.164], [-2.991, 3.16, -16.977], [-7.128, 5.297, -17.089], [-0.661, 5.202, -16.923], [-1.757, 8.378, -16.923], [1.435, 3.93, -15.805], [0.093, 7.232, -15.502], [-3.814, 8.049, -15.503], [-5.18, 4.612, -15.33], [-0.081, 0.451, -15.108], [-5.973, 7.225, -14.42], [-2.359, 6.166, -14.412], [1.692, 5.879, -14.049], [-0.318, 2.975, -13.899], [-3.542, 10.068, -13.931], [-3.927, 2.985, -13.571], [2.372, 3.457, -12.842], [-0.826, 5.439, -12.103], [-2.214, 8.082, -12.14], [-1.941, 1.721, -12.115], [-4.087, 5.754, -11.978], [-7.171, 6.188, -11.529], [2.223, 5.323, -10.976], [-2.182, 2.908, -9.708], [-6.438, 8.472, -9.825], [0.012, 4.498, -9.661], [-4.27, 4.536, -9.603], [-4.241, 10.534, -9.552], [-2.132, 8.854, -9.512], [2.118, 7.512, -7.514], [-0.005, 6.032, -7.45], [-4.239, 6.043, -7.423], [0.005, 0.061, -7.4], [-2.119, 7.479, -7.383], [-6.356, 7.501, -7.416], [-4.248, 4.501, -5.309], [-4.248, 10.502, -5.309], [0.0, 4.501, -5.309], [-2.124, 8.954, -5.309], [-6.372, 8.954, -5.309], [-2.124, 2.953, -5.309], [-4.248, 6.048, -3.186], [-2.124, 7.501, -3.186], [0.0, 0.047, -3.186], [-6.372, 7.501, -3.186], [0.0, 6.048, -3.186], [-2.124, 1.5, -3.186], [-4.248, 4.501, -1.062], [-4.248, 10.502, -1.062], [0.0, 4.501, -1.062], [-2.124, 8.954, -1.062], [-6.372, 8.954, -1.062], [-2.124, 2.953, -1.062], [-4.248, 6.048, 1.062], [-2.124, 7.501, 1.062], [0.0, 0.047, 1.062], [-6.372, 7.501, 1.062], [0.0, 6.048, 1.062], [-2.124, 1.5, 1.062], [-4.248, 4.501, 3.186], [-4.248, 10.502, 3.186], [0.0, 4.501, 3.186], [-2.124, 8.954, 3.186], [-6.372, 8.954, 3.186], [-2.124, 2.953, 3.186], [-4.248, 6.048, 5.309], [-2.124, 7.501, 5.309], [0.0, 0.047, 5.309], [-6.372, 7.501, 5.309], [0.0, 6.048, 5.309], [-2.124, 1.5, 5.309], [-6.293, 9.07, 7.304], [-2.202, 8.994, 7.328], [-4.259, 4.45, 7.367], [-0.01, 4.486, 7.422], [-2.122, 2.927, 7.442], [-4.223, 10.695, 7.686], [-6.108, 7.621, 9.391], [-2.209, 7.497, 9.5], [0.041, 5.928, 9.599], [-4.272, 5.811, 9.594], [-2.737, 2.042, 9.749], [-4.137, 9.194, 9.941], [-0.576, 8.913, 11.103], [1.382, 2.031, 11.662], [-1.456, 1.295, 11.826], [1.03, 4.857, 12.105], [-3.033, 9.89, 12.349], [-4.927, 5.937, 12.406], [-1.576, 6.168, 12.632], [-3.373, 3.126, 13.292], [-5.341, 9.138, 13.948], [-7.523, 6.053, 14.077], [-0.794, 3.48, 14.284], [-1.612, 8.724, 14.39], [1.321, 6.76, 14.44], [-3.441, 5.29, 14.987], [-0.772, 5.853, 15.754], [1.155, 2.244, 15.438], [-3.786, 7.906, 15.557], [3.19, 5.272, 15.436], [-5.857, 4.88, 15.763], [-2.684, 2.737, 16.324], [-3.657, 10.098, 17.07], [-0.584, 1.227, 17.062], [-5.69, 7.053, 17.139], [-2.486, 7.235, 17.604], [1.609, 4.127, 17.125], [-1.406, 4.357, 17.872], [0.54, 6.915, 17.98], [-4.643, 3.961, 17.862], [2.78, 5.687, 19.936], [-2.521, 2.761, 20.169], [-3.52, 5.792, 20.084], [-4.635, 8.734, 19.891], [-0.28, 5.141, 20.534], [-1.36, 8.142, 20.359], [-6.703, 5.198, 20.156], [0.696, 2.23, 20.01], [0.965, 7.021, 22.6], [-4.422, 4.051, 22.577], [-5.515, 7.025, 22.57], [1.998, 3.966, 22.676], [-2.183, 6.25, 22.879], [-3.264, 9.306, 22.806], [-8.535, 6.312, 22.846], [-1.079, 3.238, 22.901]]}, "structure_relaxed_in_r2scan": {"lattice_angstrom": [[4.248, 6.001, 0.0], [-8.496, 6.001, 0.0], [4.089, -0.961, 42.477]], "species": ["Sc", "Sc", "Sc", "Sc", "Sc", "Sc", "Sc", "Sc", "P", "P", "P", "As", "As", "Sc", "Sc", "Sc", "Sc", "Sc", "Sc", "As", "In", "In", "P", "In", "In", "Sc", "In", "In", "As", "As", "As", "In", "P", "In", "In", "In", "P", "P", "As", "As", "As", "In", "In", "In", "In", "P", "In", "P", "In", "P", "As", "As", "As", "In", "In", "In", "In", "P", "In", "P", "In", "P", "As", "As", "As", "In", "In", "In", "In", "P", "In", "P", "In", "P", "In", "In", "As", "As", "In", "As", "P", "P", "In", "In", "P", "Sc", "Sc", "In", "In", "In", "As", "In", "In", "P", "Sc", "Sc", "Sc", "Sc", "Sc", "Sc", "As", "P", "P", "P", "P", "As", "Sc", "Sc", "Sc", "Sc", "Sc", "Sc", "Sc", "Sc", "Sc", "Sc", "Sc", "Sc", "Sc", "Sc", "Sc", "Sc", "Sc", "Sc", "Sc", "Sc", "Sc", "Sc", "Sc", "Sc"], "cartesian_positions_angstrom": [[-5.192, 9.051, -17.409], [-4.055, 6.139, -17.344], [2.296, 6.073, -17.248], [0.257, 2.22, -17.222], [-2.99, 3.169, -16.957], [-7.099, 5.355, -17.095], [-0.68, 5.253, -16.971], [-1.732, 8.419, -16.868], [1.385, 3.956, -15.791], [0.08, 7.213, -15.471], [-3.806, 8.042, -15.501], [-5.153, 4.659, -15.285], [-0.074, 0.498, -15.104], [-5.969, 7.257, -14.449], [-2.418, 6.118, -14.43], [1.733, 5.877, -14.059], [-0.307, 2.986, -13.89], [-3.469, 10.065, -13.945], [-3.93, 2.948, -13.522], [2.421, 3.456, -12.83], [-0.8, 5.424, -12.136], [-2.243, 8.002, -12.121], [-1.931, 1.698, -12.098], [-4.124, 5.694, -12.011], [-7.219, 6.148, -11.546], [2.21, 5.301, -10.987], [-2.192, 2.893, -9.698], [-6.487, 8.407, -9.86], [-0.013, 4.494, -9.671], [-4.278, 4.528, -9.607], [-4.267, 10.518, -9.544], [-2.136, 8.861, -9.528], [2.119, 7.505, -7.486], [-0.007, 6.03, -7.462], [-4.248, 6.049, -7.437], [0.015, 0.06, -7.416], [-2.12, 7.485, -7.381], [-6.359, 7.514, -7.399], [-4.248, 4.501, -5.309], [-4.248, 10.502, -5.309], [0.0, 4.501, -5.309], [-2.124, 8.954, -5.309], [-6.372, 8.954, -5.309], [-2.124, 2.953, -5.309], [-4.248, 6.048, -3.186], [-2.124, 7.501, -3.186], [0.0, 0.047, -3.186], [-6.372, 7.501, -3.186], [0.0, 6.048, -3.186], [-2.124, 1.5, -3.186], [-4.248, 4.501, -1.062], [-4.248, 10.502, -1.062], [0.0, 4.501, -1.062], [-2.124, 8.954, -1.062], [-6.372, 8.954, -1.062], [-2.124, 2.953, -1.062], [-4.248, 6.048, 1.062], [-2.124, 7.501, 1.062], [0.0, 0.047, 1.062], [-6.372, 7.501, 1.062], [0.0, 6.048, 1.062], [-2.124, 1.5, 1.062], [-4.248, 4.501, 3.186], [-4.248, 10.502, 3.186], [0.0, 4.501, 3.186], [-2.124, 8.954, 3.186], [-6.372, 8.954, 3.186], [-2.124, 2.953, 3.186], [-4.248, 6.048, 5.309], [-2.124, 7.501, 5.309], [0.0, 0.047, 5.309], [-6.372, 7.501, 5.309], [0.0, 6.048, 5.309], [-2.124, 1.5, 5.309], [-6.288, 9.06, 7.329], [-2.206, 8.987, 7.346], [-4.27, 4.457, 7.352], [0.003, 4.491, 7.404], [-2.121, 2.943, 7.438], [-4.225, 10.706, 7.695], [-6.138, 7.6, 9.404], [-2.237, 7.475, 9.493], [0.072, 5.908, 9.607], [-4.309, 5.791, 9.602], [-2.73, 2.052, 9.729], [-4.152, 9.179, 9.949], [-0.606, 8.829, 11.124], [1.415, 2.032, 11.71], [-1.455, 1.285, 11.809], [1.007, 4.853, 12.082], [-3.018, 9.883, 12.337], [-4.869, 5.84, 12.422], [-1.567, 6.196, 12.655], [-3.341, 3.176, 13.266], [-5.319, 9.172, 13.991], [-7.498, 6.074, 14.1], [-0.786, 3.501, 14.278], [-1.566, 8.754, 14.421], [1.321, 6.749, 14.41], [-3.43, 5.344, 15.006], [-0.73, 5.834, 15.795], [1.17, 2.262, 15.447], [-3.732, 7.921, 15.567], [3.2, 5.296, 15.45], [-5.848, 4.918, 15.764], [-2.69, 2.757, 16.264], [-3.666, 10.108, 17.076], [-0.591, 1.246, 17.086], [-5.672, 7.104, 17.14], [-2.495, 7.242, 17.646], [1.557, 4.177, 17.129], [-1.44, 4.344, 17.888], [0.558, 6.982, 17.979], [-4.635, 4.006, 17.838], [2.776, 5.666, 19.941], [-2.503, 2.75, 20.238], [-3.52, 5.78, 20.125], [-4.63, 8.701, 19.923], [-0.263, 5.181, 20.498], [-1.349, 8.189, 20.348], [-6.689, 5.246, 20.15], [0.709, 2.259, 20.018], [0.949, 6.999, 22.648], [-4.439, 4.033, 22.654], [-5.536, 6.985, 22.573], [1.96, 3.92, 22.652], [-2.204, 6.272, 22.889], [-3.274, 9.316, 22.794], [-8.55, 6.331, 22.845], [-1.101, 3.257, 22.9]]}}], "notes_on_the_results": {"notes": ["in cells 1, 2 and 3 the two interfaces together are rich in the semiconductor's anions, as the search could choose among a face's endings and add atoms; a real contact with fewer to draw on could have another barrier", "at electron barriers under 0.10 eV the Fermi level is inside r²SCAN's own conduction band, whose electrons may hold the barrier up", "in all of its cells the two crystals have mixed, so the interface isn't abrupt: the barrier there is that of the mixed layer found, and not of the contact's own crystal and face, and the interface energy includes the heat of that reaction, as far as this thin cell and short search let it go", "the search could add or remove atoms at the chemical potentials given, as if from a reservoir, and the interface energy includes what that gained; had the two crystals been their only source, with pure elements left over or the alloy's proportions shifted, the same cells would give −3.56 J/m², or less if those elements reacted in turn"]}, "run_times": ["structure search with the learned potential PET-MAD, 7 runs (83 to 179 atoms): 602 to 1,045 s each on 16 vCPUs (AMD EPYC).", "r²SCAN relaxation in our DFT code, 3 runs (83 to 130 atoms): 52 to 185 s each on 16 vCPUs (AMD EPYC).", "r²SCAN single point in our DFT code (83 atoms): 325 s on 16 vCPUs (AMD EPYC).", "r²SCAN single point in our DFT code, 2 runs (123 to 130 atoms): 197 to 208 s each on 16 vCPUs (AMD EPYC)."]}